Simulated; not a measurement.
{"formula": "CdSnTeO6", "space_group": "P321", "property": "orbital make-up of the electronic states", "method": {"name": "r²SCAN, with Löwdin's projections of the states", "program": "our DFT code", "known_error": "In our tests on 61 crystals, our DFT code and VASP agreed within 0.05 eV on a centre and 1 point on a share nine times in ten, but another choice of orbitals often changes a share by 10 to 60% of itself, and typically moves a centre by 0.1 eV, or by 0.3 for an early metal's d and 0.7 for a metal's p."}, "notes": ["Our DFT code projects the states on free atoms' orbitals, made orthogonal by Löwdin's method, and our own script averages over energy, so counts and shares are approximate.", "A shell's centre is the mean energy of the middle 80% of its filled states, over all its element's atoms, and its marks are the means around their 10% and 90% points. Its count includes its share of the bonds, so a formally empty shell has one too.", "What a shell has below the lowest energy that is counted, as in the 2s bands of N, O and F, is left out, so its count can be short.", "In our tests against measurement (in arXiv:1505.05245 and arXiv:2007.11150), r²SCAN put the d states of Zn and Cd 1.6 to 3.2 eV too high.", "Energies are from the valence-band top, and states are counted down to −12 eV, or −17 for Cd 4d, Sn 5s and Te 5s. A shell may have gaps between its marks, so its centre is a mean and needn't be a level. Weight in a distant band can pull a mark far out, and the centre too.", "The shares of the highest filled and the lowest empty state are means over any states that are degenerate with them. Those within 0.3 eV can differ, since a flatter band nearby can outweigh that state.", "These states are calculated without spin–orbit coupling, which would split Sn 5p and Te 5p.", "The remaining notes are on the crystal's structure and ground state.", "The gap of an oxide of Zn, Cd, In or tetravalent Sn in r²SCAN is often half the real one."], "caution": "Some of these results are doubtful; see the notes after them.", "values": {"filled_shells": {"Cd 4d": {"electrons_per_atom": 9.9, "centre_eV": -5.6, "lower_mark_eV": -6.4, "upper_mark_eV": -3.5}, "Sn 5s": {"electrons_per_atom": 0.6, "centre_eV": -6.56, "lower_mark_eV": -9.3, "upper_mark_eV": -4.3}, "Sn 5p": {"electrons_per_atom": 0.9, "centre_eV": -3.97, "lower_mark_eV": -6.5, "upper_mark_eV": -2.1}, "Te 5s": {"electrons_per_atom": 0.7, "centre_eV": -9.48, "lower_mark_eV": -10.0, "upper_mark_eV": -7.7}, "Te 5p": {"electrons_per_atom": 1.2, "centre_eV": -5.15, "lower_mark_eV": -6.6, "upper_mark_eV": -3.2}, "O 2p": {"electrons_per_atom": 5.1, "centre_eV": -2.35, "lower_mark_eV": -6.0, "upper_mark_eV": -0.4}}, "shares_within_0.3_eV_of_the_valence_band_top_percent": {"O 2p": 91, "Cd 4d": 7, "the rest": 2}, "shares_within_0.3_eV_of_the_conduction_band_bottom_percent": {"Sn 5s": 21, "O 2p": 18, "Te 5s": 16, "Sn 5p": 1, "the rest": 44}, "shares_of_the_highest_filled_state_percent": {"O 2p": 87, "Cd 4d": 10, "the rest": 2}, "shares_of_the_lowest_empty_state_percent": {"Sn 5s": 22, "Te 5s": 16, "O 2p": 13, "Sn 5p": 1, "the rest": 48}}, "structure": {"cell": {"a": 8.905, "c": 4.942}, "sites": [["Cd", "3e", 0.3755, 0, 0], ["Sn", "3f", 0.7028, 0, 0.5], ["Te", "1a", 0, 0, 0], ["Te", "2d", "1/3", "2/3", 0.4946], ["O", "6g", 0.0974, 0.2036, 0.2252], ["O", "6g", 0.1293, 0.5989, 0.2798], ["O", "6g", 0.2273, 0.771, 0.7111]], "relaxed_in": "r²SCAN", "starting_structure": "a guess, made by putting other elements into another crystal's structure, and relaxing or resizing it with learned potentials"}, "ground_state": {"method": "r²SCAN", "program": "our DFT code", "energy_above_hull_meV_per_atom": 0, "magnetic_order": "none"}, "notes_on_the_results": {"notes": ["The rest of the states lies in shells that aren't named, such as most elements' outer s, or in no orbital, as between the atoms. At the conduction-band bottom it is so large that the named shells are a poor description. Most metals' empty p shells aren't projected on, so their neighbours' counts and shares take in part of that weight.", "The remaining notes are on the crystal's structure and ground state.", "An estimate puts this formula's other structure higher. It rests on a stored DFT result in our DFT code's r²SCAN+rVV10, shifted by a fit to the scale of our DFT code's r²SCAN. Only the shift depends on a structure that a learned potential relaxed."]}, "run_times": {"this_property": ["Our DFT code, r²SCAN single point with density of states (27 atoms, 80 k-points, 704-point k-mesh for the density of states): 48 s on 16 vCPUs (AMD EPYC)."]}}